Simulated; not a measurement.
{"formula": "HgCN2", "space_group": "P2_1/c", "property": "relaxed structure and formation energy", "method": {"name": "r²SCAN+rVV10", "program": "dft", "known_error": "On crystals of molecules or chains in our tests, it missed measured formation enthalpies by 0.07 eV per atom and volumes by 3% on average."}, "notes": ["A learned potential took the relaxation's first steps, and DFT finished it. No distortion of lower symmetry was looked for, except any that an order of spins or orbitals brings, so the crystal may be unstable against one.", "The values with spin–orbit coupling rest on a further run, with no atom moved. All the others leave it out.", "The hull is built from a list of measured and predicted phases of these elements, in the same method. Most of those were relaxed by a learned potential and then loosely by DFT, which in a few left the potential's cell as it was.", "A label such as N1 counts that element's sites, in the structure's order.", "The gap in r²SCAN+rVV10 is typically 20 to 30% too narrow, by our tests."], "structure": {"cell": {"a": 5.488, "b": 6.997, "c": 6.724, "beta": 111.48}, "sites": [["Hg", "4e", 0.0075, 0.1138, 0.2557], ["C", "4e", 0.434, 0.6386, 0.7753], ["N", "4e", 0.1835, 0.6385, 0.7086], ["N", "4e", 0.3344, 0.1365, 0.6702]], "relaxed_in": "r²SCAN+rVV10", "before_relaxation": {"source": "a calculated one from the Materials Project", "space_group": "P2_1/c", "cell": {"a": 5.58, "b": 7.127, "c": 7.276, "beta": 113.11}, "sites": [["Hg", "4e", 0.0078, 0.1252, 0.256], ["C", "4e", 0.429, 0.627, 0.7696], ["N", "4e", 0.1789, 0.6268, 0.7126], ["N", "4e", 0.3403, 0.1251, 0.6836]]}}, "values": {"formation_energy_eV_per_atom": 0.416, "energy_above_hull_meV_per_atom": 439, "cohesive_energy_eV_per_atom": 4.1, "band_gap_eV": 2.2, "gap_is_direct": false, "least_direct_gap_eV": 2.38, "density_g_per_cm3": 6.65, "volume_Å3_per_atom": 15.02, "magnetic_order": "none", "formation_energy_with_spin_orbit_eV_per_atom": 0.418, "band_gap_with_spin_orbit_eV": 2.19, "least_direct_gap_with_spin_orbit_eV": 2.38, "dimensions_of_bonding": 1, "is_polar": false, "nearest_neighbours_Å": {"C–N": 1.19, "Hg–N": 2.08}, "neighbours": {"Hg": "6 N (2 at 2.08 to 2.09 and 4 at 2.71 to 2.91 Å, the nearest two 177° apart)", "C": "2 N at 1.19 and 1.28 Å (178° apart)", "N1": "1 C at 1.28 Å and 3 Hg (1 at 2.08, 1 at 2.09 and 1 at 2.91 Å)", "N2": "1 C at 1.19 Å and 3 Hg (2 at 2.71 and 1 at 2.74 Å)"}, "shortest_distances_of_other_pairs_Å": {"Hg–C": 2.9, "Hg–Hg": 3.5}, "lowest_mixture_of_other_formulas": [{"formula": "N2", "space_group": "P4_2/mnm", "share_of_atoms": 0.5, "formation_energy_eV_per_atom": -0.047, "structure_is_from": "the Materials Project"}, {"formula": "C", "share_of_atoms": 0.25}, {"formula": "Hg", "share_of_atoms": 0.25}], "energy_above_that_mixture_meV_per_atom": 439}, "measured": ["Measured on HgCN2 (phase not stated): formation enthalpy 276 kJ/mol (298 K).", "Measured on HgCN2 (phase not stated): formation enthalpy 0.715 eV/atom (298 K).", "Measured on HgCN2 (phase not stated): formation enthalpy 276 kJ/mol, or 0.715 eV/atom (298 K).", "Measured: volume 15.25 Å³/atom (diffraction)."], "notes_on_the_results": {"notes": ["The strongest bonds, judged by their lengths, form chains, and the shortest contact between those is Hg–N at 2.71 Å.", "The formation energy is relative to solid Hg, graphite and N₂ molecules.", "Another structure of this formula, one from the Materials Project in space group Pbca, lies 29 meV per atom below the crystal. That structure has a formation energy of 0.386 eV per atom and 14.6 Å³ per atom, and is listed with 32 atoms in its primitive cell. On its own mesh of k-points, that structure's gap is 2.7 eV in r²SCAN+rVV10. The Materials Project or the COD lists a sample in that space group.", "No moments survive from a start with parallel spins.", "The band gap is indirect, from a point near k = (0.38, 0, −0.33) to a point near k = (0, 0.25, 0). The least direct gap lies at a point near k = (0.07, 0, −0.06). Here k is in the reciprocal axes of the conventional cell."]}, "run_times": {"relaxation_and_ground_state": ["r²SCAN+rVV10 single point, 2 runs (16 atoms): 7 s (24 k-points) and 40 s (40 k-points, spin-polarised) on 4 vCPUs (AMD EPYC).", "r²SCAN+rVV10 relaxation, 2 runs (16 atoms): 26 s (168 k-points, 2 steps) and 46 s (40 k-points, 15 steps) on 16 vCPUs (AMD EPYC).", "r²SCAN+rVV10 single point with band energies, 2 runs (16 atoms, 40 k-points): 6 s (bands at 26 k-points) and 7 s (bands at 104 k-points) on 16 vCPUs (AMD EPYC).", "r²SCAN+rVV10 single point with band energies (16 atoms, 40 k-points, bands at 10 k-points): 11 s on 4 vCPUs (AMD EPYC).", "r²SCAN+rVV10+SOC single point with band energies (16 atoms, 24 k-points, bands at 15 k-points): 22 s on 16 vCPUs (AMD EPYC).", "Together these used 32 vCPU-minutes."]}}